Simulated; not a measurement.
{"formula": "VNiGa", "space_group": "P-62m", "property": "electric field gradients and quadrupole couplings", "method": {"name": "r²SCAN", "program": "our DFT code", "known_error": "In our tests on 74 crystals, none a known magnet or with a U, 83 quadrupole couplings lay typically 10% from the measured ones, but small ones can be far off, and in four salts with nearly degenerate d orbitals Fe's Mössbauer splittings were mostly 1.6 to 3 times too large."}, "notes": ["The gradients are for atoms at rest. Vzz is the tensor's principal value of largest size. A coupling is the size of eQVzz/h, for the isotope's tabulated quadrupole moment Q (Stone, IAEA, INDC(NDS)-0833, 2021). A site's number counts its element's sites in the structure's order.", "The remaining notes are on the crystal's structure and ground state.", "r²SCAN can give a metal moments that are too large, or that the real one lacks, and can choose the wrong order."], "caution": "Some of these results are doubtful; see the notes after them.", "structure": {"cell": {"a": 6.964, "c": 2.734}, "sites": [["V", "3f", 0.3732, 0, 0], ["Ni", "1a", 0, 0, 0], ["Ni", "2d", "1/3", "2/3", 0.5], ["Ga", "3g", 0.709, 0, 0.5]], "relaxed_in": "r²SCAN", "starting_structure": "a calculated one from the Alexandria database"}, "values": {"sites": {"V": {"Vzz_1e21_V_per_m2": -4.6, "asymmetry": 0.5, "isotope": "51V", "quadrupole_coupling_size_MHz": 5.78, "highest_NQR_line_MHz": 1.21}, "Ni1": {"Vzz_1e21_V_per_m2": -1.6, "asymmetry": 0.03, "isotope": "61Ni", "quadrupole_coupling_size_MHz": 6.29, "highest_NQR_line_MHz": 3.14}, "Ni2": {"Vzz_1e21_V_per_m2": -0.58, "asymmetry": 0.71, "isotope": "61Ni", "quadrupole_coupling_size_MHz": 2.28, "highest_NQR_line_MHz": 1.23}, "Ga": {"Vzz_1e21_V_per_m2": 5.91, "asymmetry": 0.13, "Vzz_axis": "along c (towards a neighbouring Ga)", "isotope": "69Ga", "quadrupole_coupling_size_MHz": 24.4, "highest_NQR_line_MHz": 12.2}}}, "ground_state": {"method": "r²SCAN", "program": "our DFT code", "energy_above_hull_meV_per_atom": 61, "magnetic_order": "antiferromagnetic"}, "notes_on_the_results": {"notes": ["By Löwdin's projections, Ga's p orbital along the axis of Vzz holds 0.79 electrons, and the two across it 0.97 each on average. These counts move charge from anions to cations, so they compare only between sites with like neighbours, and to about 0.03 electron. In our tests an imbalance of under 0.2 electron followed the gradient poorly.", "The gradient at Ni1 and Ni2 is less sure than the known error says. In our repeats of gradients over 0.3 × 10²¹ V/m² that passed our other checks, our DFT code's and VASP's sizes differed by over a quarter at 17 of 48 sites of Ni and 12 of 44 of Ir, against 4% of all others.", "At V, Ni1 and Ni2, a coarser mesh of k-points may change the gradient by up to a quarter, or by 0.04 × 10²¹ V/m² where it is small.", "The gradients are those of the magnetic state, whose order, uneven filling of the orbitals or slight distortion can give a site a gradient or an asymmetry that the structure's symmetry forbids. Where it makes a site's atoms differ, the largest is given. Vzz runs from +5.35 to +5.91 at Ga and from −4.60 to −4.40 at V. An NQR line leaves out the hyperfine field of that order, which would split it.", "The remaining notes are on the crystal's structure and ground state.", "The crystal lies 61 meV per atom above another structure of this formula, one from Alexandria in space group P6_3/mmc.", "A non-collinear magnetic order, of which none was calculated, is likely to be lower.", "In its magnetic order, a distortion shifts atoms by up to 0.02 Å, which is averaged out in the structure that is given."]}, "run_times": {"this_property": ["Our DFT code, r²SCAN single point with electric field gradients, 2 runs (18 atoms, spin-polarised): 3.1 min (441 k-points) and 4.9 min (864 k-points) on 16 vCPUs (Intel Xeon).", "Our DFT code, r²SCAN single point (18 atoms, 441 k-points, spin-polarised): 3.5 min on 16 vCPUs (Intel Xeon).", "Together these used 3.1 vCPU-hours."]}}